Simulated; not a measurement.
{"formula": "LiTcO4·3H2O", "space_group": "P6_3mc", "property": "lattice thermal conductivity", "of": {"temperature_K": 300}, "method": {"name": "the phonons' Boltzmann equation with three-phonon, four-phonon and isotope scattering, and wave-like tunnelling between branches, on forces from r²SCAN+rVV10", "program": "The DFT code, phono3py 4.13 and FourPhonon 1.3, with our own scripts for the force constants", "known_error": "In our tests near 300 K, some in PBEsol, crystals that were too anharmonic for this method or had imaginary modes came out at 0.3 to 4 times the measured value."}, "notes": ["The crystal is taken as perfectly ordered, and any mixing of its elements on one kind of site, as in a solid solution, would usually lower the conductivity, and greatly if their masses differ widely.", "An element's sites are numbered in the order in which the structure lists them.", "Tc is taken as one isotope, and the defects that radioactive decay leaves in a real crystal, which lower its conductivity, are left out.", "Wavevectors q are in the reciprocal axes of the conventional cell.", "The remaining notes are on the crystal's structure and ground state.", "The gap in r²SCAN+rVV10 is typically 20 to 30% too narrow, by our tests."], "caution": "Some of these results are doubtful; see the notes after them.", "values": {"conductivity_W_per_m_K": null}, "structure": {"cell": {"a": 7.782, "c": 5.3}, "sites": [["Li", "2a", 0, 0, 0], ["Tc", "2b", "1/3", "2/3", 0.2021], ["O", "2b", "1/3", "2/3", 0.8808], ["O", "6c", 0.1216, 0.8784, 0.7498], ["O", "6c", 0.454, 0.546, 0.3062], ["H", "12d", 0.0667, 0.3314, 0.7543]], "relaxed_in": "r²SCAN+rVV10", "starting_structure": "a calculated one from the Materials Project"}, "ground_state": {"method": "r²SCAN+rVV10", "program": "dft", "energy_above_hull_meV_per_atom": 0, "magnetic_order": "none"}, "notes_on_the_results": {"notes": ["The conductivity isn't settled, since the calculation gives its phonons a mean width of 21.8% of their frequencies, counting none as over 100%, which is too wide for the method, whose limit is 8%. That width may be the method's error, since the crystal has stiff bonds, with phonons up to 3658 cm⁻¹, and where such bonds swing, as in a molecular ion, this method can overstate four-phonon scattering. Without four-phonon scattering, whose calculated rates are unsure once they are so high, the mean width would be 5.4%. The fitted force constants give no imaginary phonon.", "Much of the heat would pass by tunnelling between modes, which this method overestimates in a crystal of weakly bound layers, chains or molecules. The solution itself came to 1.68 W/(m K), as a mean over directions. That and the figures below may be far off, and count as no values. In our tests, crystals that were too anharmonic mostly came out at 0.4 to 0.9 times their measured conductivities, but CuI at 4 times. The force constants were fitted to the forces in 48 randomly displaced supercells, with Born charges found by perturbation theory with r²SCAN.", "By direction, the solution came to 1.79 W/(m K) in the plane of a and b, and 1.47 along c. The lowest isn't settled, since much of it is tunnelling between modes, which this method overestimates across weakly bound layers or chains. The middle principal value, 1.79, may be too high, since 55% of it is tunnelling between modes, which this method overestimates across weakly bound chains or molecules.", "The heat capacity is 2.61 MJ/(m³ K). In displacements as large as classical thermal motion's, the cubic forces are 17% of the harmonic ones. The strongest bonds set that figure, which says little of a loosely held atom. Over all the modes, most of which carry little heat, the phonons' widths are on average 21.8% of their frequencies, and would be 5.4% without four-phonon scattering. Four-phonon collisions make 32% of the scattering of those that carry the heat.", "Half of the heat is carried by phonons below 56 cm⁻¹, and nine tenths below 158, in a spectrum that reaches 3658 and whose widest gap runs from 1687 to 3570. Half is carried by free paths of over 6.0 nm, in modes that hold 1.0% of the heat capacity. Half is carried by phonons that are faster than 2.3 km/s, and half by those that live longer than 2.8 ps. These medians follow whichever modes still carry the heat, so more scattering can raise them.", "By frequency, in steps of 25 cm⁻¹ from zero, the shares of the heat are 11, 33, 27, 9, 4, 6, 2, 2 and 1%, with 5% above 225. By branch, counted from the lowest at each wavevector, the first 6 carry 21, 21, 26, 2, 4 and 3%, and the other 84 together 22%.", "These are the 8 modes with the largest shares of the heat on this mesh of 175 wavevectors, each with its number of equivalent wavevectors, its frequency, speed and lifetime, and their joint share: branch 3 at q = (1/5, 0, 1/7), ×12, 56 cm⁻¹, 4.0 km/s, 3.3 ps, 9.3%; branch 1 at q = (1/5, 0, 0), ×6, 21 cm⁻¹, 2.1 km/s, 15 ps, 6.7%; branch 2 at q = (1/5, 0, 0), ×6, 29 cm⁻¹, 2.8 km/s, 7.8 ps, 6.5%; branch 3 at q = (1/5, 0, 0), ×6, 49 cm⁻¹, 3.6 km/s, 4.7 ps, 6.3%; branch 2 at q = (1/5, 0, 1/7), ×12, 34 cm⁻¹, 2.5 km/s, 3.6 ps, 4.2%; branch 1 at q = (1/5, 0, 1/7), ×12, 30 cm⁻¹, 1.9 km/s, 6.0 ps, 3.8%; branch 3 at q = (1/5, 0, 2/7), ×12, 66 cm⁻¹, 3.0 km/s, 2.6 ps, 3.2%; branch 3 at q = (0, 0, 1/7), ×2, 30 cm⁻¹, 2.6 km/s, 8.3 ps, 1.9%. The modes nearest Γ also stand for the longer waves that the mesh misses, so their shares, and those of the lowest frequencies, depend on the mesh. The four-phonon rates are sampled at random, so the lifetime and share of a mode that is scattered mostly that way can be far off.", "It would be 41% higher without four-phonon scattering, the same with one isotope of each element, and the same by relaxation times, which treat every collision as resisting the flow. Tunnelling between modes gives 46% of it, or 0.78 W/(m K), which is left out of the shares of the heat above. Our own correction for the longest sound waves, which phono3py's mesh samples poorly, gives 9% of the conductivity. In grains of 100 nm, whose walls scatter every phonon, it is 1.59 W/(m K), or 95% as much. That includes 0.78 W/(m K) of tunnelling, which was calculated again with the walls' scattering added to the modes' widths. Of the heat in those grains, tunnelling aside, half is carried below 56 cm⁻¹ and nine tenths below 170, and the lowest three branches carry 65%. Tunnelling isn't calculated again for the mean values without four-phonon scattering and with one isotope of each element, but is held at 0.78 W/(m K).", "By the fitted force constants, the lowest optical mode at Γ is 58 cm⁻¹, moving the atoms mostly along c, with 71% of its kinetic energy on O (61% on O2) and 16% on Tc; and the lowest mode of the waves that double the cell, at M, is 47 cm⁻¹, moving the atoms mostly along c, with 80% of its kinetic energy on O (78% on O2) and 12% on Li. A mode can be low because its atoms are heavy, so these shares needn't show which atom is held most loosely.", "At 300 K its phonons are strongly damped. Heat then also shifts their frequencies, which is left out, and can change the value by a third or more. The widths and the four-phonon share may be too high, and the conductivity too low, since the crystal has stiff bonds, with phonons up to 3658 cm⁻¹, and where such bonds swing, as in a molecular ion, this method can overstate four-phonon scattering. Hydrogen's zero-point motion is large, and its effect on the force constants is left out. In our test, r²SCAN gave LiH 1.5 times its measured conductivity, and NaH 3 times a pressed pellet's.", "A separate calculation of its harmonic spectrum, by frozen waves, found no imaginary mode at its own wavevectors."]}, "run_times": {"this_property": ["Drawing of randomly displaced supercells: 2 s on 4 vCPUs (AMD EPYC).", "r²SCAN+rVV10 single point, 52 runs: from 6 s (90 atoms, 4 k-points) to 21 s (150 atoms, 2×2×2 k-mesh) on 16 vCPUs (AMD EPYC), summing to 9.0 min.", "r²SCAN DFPT permittivity and Born charges with their ground state (30 atoms, 45 k-points, further k-points of its own for the field's response): 12 s on 16 vCPUs (AMD EPYC).", "phono3py and FourPhonon, phonon Boltzmann transport with three-phonon scattering and randomly sampled four-phonon processes, after a fit of force constants to given forces (30 atoms, 175 three-phonon q-points): 6.4 min on 16 vCPUs (AMD EPYC).", "Together these used 4.2 vCPU-hours."]}}